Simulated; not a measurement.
{"formula": "Ca4MgZn3", "space_group": "R-3m", "property": "optical response and colour of a metal", "method": {"name": "r²SCAN", "program": "dft", "known_error": "In our tests on 21 metals, its reflectance near 633 nm missed the measured one by 4 percentage points in the median, but by 19 to 28 in copper, TiN and AuAl₂, and in an earlier test by 38 in VN."}, "notes": ["The spectrum is that of independent particles, without local fields or spin–orbit coupling. The free electrons' damping isn't calculated, but taken as 0.1 eV. The transitions between bands are smeared by 0.1 eV, and their lifetimes, which would smooth peaks and dips, are left out.", "A reflectance is a flat surface's at normal incidence, and the colour is that of its mirror reflection in daylight. They and ε are means over polarisations. The film is free-standing and has that mean ε, and the sunlight is AM1.5G. The sphere is far smaller than the wavelength, and a value for a range is a mean over photon energy. The dip is the lowest clear local minimum from 390 to 750 nm, and its place is only rough.", "The lowest plasmon is taken as the first energy at which ε₁ rises through zero with an ε₂ under 2, or under 5 if that zero is sharp. The strongest peak of energy loss can lie far higher. Over 8 eV ε₁ often grazes zero, so the plasmon can be many eV wide, and another zero could have counted. Its energy hasn't been tested against measurement."], "values": {"unscreened_plasma_energy_of_free_electrons_eV": 5.38, "least_unscreened_plasma_energy_over_polarisations_eV": 5.31, "polarisation_of_plasmon_and_onset": "none, as they are those of the mean ε", "lowest_plasmon_eV": 11.14, "interband_onset_eV": null, "reflectance_percent": {"450 nm": 58, "550 nm": 57, "633 nm": 52, "650 nm": 52}, "permittivity_at_633_nm": {"ε1": -3.6, "ε2": 12}, "dip_in_reflectance": {"wavelength_nm": 700, "reflectance_percent": 47}, "interband_ε2": {"0.5 eV": 42, "0.75 eV": 15, "1 eV": 7.3, "1.25 eV": 4.8, "1.5 eV": 4.3, "2 eV": 12, "3 eV": 5.6, "5 eV": 2.6}, "plasmonic_quality_−ε1/ε2_at_633_nm": 0.31, "colour_CIELAB": {"L*": 80, "a*": -3, "b*": -1, "C*": 3}, "sunlight_absorbed_by_an_opaque_piece_percent": 31, "daylight_through_a_10_nm_film_percent": 36, "width_of_hyperbolic_range_eV": 0.0, "absorption_of_a_small_sphere_in_water_um2_per_um3": {"400 to 700 nm": 31, "700 to 1350 nm": 9.1}, "mean_interband_ε2_from_800_to_2500_nm": 11}, "structure": {"cell": {"a": 5.27, "c": 25.883}, "sites": [["Ca", "6c", 0, 0, 0.1302], ["Ca", "6c", 0, 0, 0.3809], ["Mg", "3a", 0, 0, 0], ["Zn", "3b", 0, 0, 0.5], ["Zn", "6c", 0, 0, 0.2557]], "relaxed_in": "r²SCAN", "starting_structure": "a calculated one from the Alexandria database"}, "ground_state": {"method": "r²SCAN", "program": "dft", "energy_above_hull_meV_per_atom": 37, "magnetic_order": "none"}, "notes_on_the_results": {"notes": ["The free electrons' plasma energy is 5.38 eV (5.4 across c and 5.3 along c). With the transitions between bands, the lowest plasmon lies at 11.14 eV, where the mean ε₁ rises through zero and ε₂, with the free electrons' part, is 0.22.", "Up to 8 eV, the mean ε₂ of the transitions between bands has local peaks of 12 at 2.0 eV, 4.9 at 4.2 eV and 2.6 at 7.0 eV. It is already over 1 at 0.3 eV, the lowest energy that is looked at, so no onset is given. A clear window, in which it stays under 1 just above the plasmon, is looked for only where the plasmon lies under 5 eV.", "Between 0.5 and 5 eV, a small sphere of it in water absorbs with its most prominent peak at 3.49 eV, where its cross-section for each volume is 93 μm² per μm³ and ε is −2.5 + 3.1i for the polarisation that absorbs most. By 5 eV that cross-section has risen further, to 182. The sphere's plasmon needs ε₁ near −3.5 and a small ε₂."]}, "run_times": {"this_property": ["r²SCAN single point with independent-particle optics (8 atoms, 256 k-points, 123 bands, k·p interpolation between the k-points): 65 s on 4 vCPUs (AMD EPYC)."]}}